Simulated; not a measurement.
{"formula": "Sr2Ag7In12", "space_group": "P-6", "property": "electric field gradients and quadrupole couplings", "method": {"name": "r²SCAN", "program": "dft", "known_error": "In our tests on 74 crystals, 83 quadrupole couplings of various elements lay typically 10% from the measured ones, and within 25% four times in five, though small ones can be far off."}, "notes": ["The gradients are for atoms at rest. Vzz is the tensor's principal value of largest size. A coupling is the size of eQVzz/h, for the isotope's tabulated quadrupole moment Q (Stone, IAEA, INDC(NDS)-0833, 2021). A site's number counts its element's sites in the structure's order.", "Spin–orbit coupling is left out, which can move the gradients at and beside In. In our tests it moved some heavy elements' by next to nothing, and Bi's in Bi₂Se₃ by over half."], "caution": "Some of these results are doubtful; see the notes after them.", "structure": {"cell": {"a": 11.405, "c": 4.442}, "sites": [["Sr", "1a", 0, 0, 0], ["Sr", "1d", "1/3", "2/3", 0.5], ["Ag", "1e", "2/3", "1/3", 0], ["Ag", "3j", 0.0699, 0.4626, 0], ["Ag", "3k", 0.2434, 0.2096, 0.5], ["In", "3j", 0.1143, 0.7262, 0], ["In", "3j", 0.3824, 0.1801, 0], ["In", "3k", 0.0444, 0.2841, 0.5], ["In", "3k", 0.5353, 0.4251, 0.5]], "relaxed_in": "r²SCAN", "starting_structure": "a calculated one from the Alexandria database"}, "values": {"sites": {"Sr1": {"Vzz_1e21_V_per_m2": -2.27, "asymmetry": 0.0, "isotope": "87Sr", "quadrupole_coupling_size_MHz": 16.7, "highest_NQR_line_MHz": 2.79}, "Sr2": {"Vzz_1e21_V_per_m2": -2.12, "asymmetry": 0.0, "isotope": "87Sr", "quadrupole_coupling_size_MHz": 15.7, "highest_NQR_line_MHz": 2.61}, "Ag1": {"Vzz_1e21_V_per_m2": 3.18, "asymmetry": 0.0}, "Ag2": {"Vzz_1e21_V_per_m2": -4.94, "asymmetry": 0.57}, "Ag3": {"Vzz_1e21_V_per_m2": 4.32, "asymmetry": 0.35}, "In1": {"Vzz_1e21_V_per_m2": -7.59, "asymmetry": 0.65, "Vzz_axis": "at right angles to c", "isotope": "115In", "quadrupole_coupling_size_MHz": 142, "highest_NQR_line_MHz": 22.8}, "In2": {"Vzz_1e21_V_per_m2": -4.17, "asymmetry": 0.59, "Vzz_axis": "at right angles to c", "isotope": "115In", "quadrupole_coupling_size_MHz": 77.8, "highest_NQR_line_MHz": 12.6}, "In3": {"Vzz_1e21_V_per_m2": -3.75, "asymmetry": 0.94, "Vzz_axis": "at right angles to c", "isotope": "115In", "quadrupole_coupling_size_MHz": 70.0, "highest_NQR_line_MHz": 10.8}, "In4": {"Vzz_1e21_V_per_m2": 5.04, "asymmetry": 0.57, "Vzz_axis": "at right angles to c", "isotope": "115In", "quadrupole_coupling_size_MHz": 94.2, "highest_NQR_line_MHz": 15.3}}}, "ground_state": {"method": "r²SCAN", "program": "dft", "energy_above_hull_meV_per_atom": 38, "magnetic_order": "none"}, "notes_on_the_results": {"notes": ["At In1, a coarser mesh of k-points changes the gradient by 5%.", "At In3, a coarser mesh of k-points changes the gradient by 12%.", "By Löwdin's projections, In1's p orbital along the axis of Vzz holds 0.86 electrons, and the two across it 0.69 each on average; In2's p orbital along the axis of Vzz holds 0.79 electrons, and the two across it 0.68 each on average; In4's p orbital along the axis of Vzz holds 0.59 electrons, and the two across it 0.65 each on average. These counts move charge from anions to cations, so they compare only between sites with like neighbours, and to about 0.03 electron. In our tests an imbalance of under 0.2 electron followed the gradient poorly.", "At Sr1, Sr2, Ag1, Ag2 and Ag3, a coarser mesh of k-points may change the gradient by up to a quarter, or by 0.04 × 10²¹ V/m² where it is small.", "Where the asymmetry is near 1, Vzz's sign and axis say little."]}, "run_times": {"this_property": ["r²SCAN single point with electric field gradients, 2 runs (21 atoms): 31 s (275 k-points) and 1.9 min (504 k-points) on 16 vCPUs (Intel Xeon).", "r²SCAN single point (21 atoms, 275 k-points): 56 s on 16 vCPUs (Intel Xeon).", "Together these used 53 vCPU-minutes."]}}